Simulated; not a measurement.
{"formula": "Y2Pt4AuGa3", "space_group": "P-4m2", "property": "plasma frequency and Fermi velocity", "method": {"name": "r²SCAN", "program": "The DFT code and BoltzTraP2 26.3.1", "known_error": "In our tests on 28 metals, its plasma frequencies missed the measured ones by 13% in the median and were mostly too high, most of all in the magnets Fe and FeSn, at 1.7 and 2.6 times the measured."}, "notes": ["BoltzTraP2 interpolated the bands from 693 irreducible k-points. The sums over the Fermi surface are at 300 K, without spin–orbit coupling. The plasma frequency is Drude's, unscreened. All electrons are taken to have one mean free path λ, which isn't calculated. Correlations that make electrons heavier are left out."], "values": {"plasma_frequency_eV": 4.17, "rms_fermi_velocity_1e5_m_per_s": 5.53, "resistivity_times_mean_free_path_1e-16_ohm_m2": 16.6, "lowest_plasma_frequency_eV": 3.8, "highest_plasma_frequency_eV": 4.34, "resistivity_times_mean_free_path_along_best_axis_1e-16_ohm_m2": 15.0, "resistivity_times_mean_free_path_along_worst_axis_1e-16_ohm_m2": 21.0}, "structure": {"cell": {"a": 4.013, "c": 11.571}, "sites": [["Y", "2g", 0, 0.5, 0.2557], ["Pt", "1a", 0, 0, 0], ["Pt", "1b", 0.5, 0.5, 0], ["Pt", "2g", 0, 0.5, 0.6618], ["Au", "1c", 0.5, 0.5, 0.5], ["Ga", "1d", 0, 0, 0.5], ["Ga", "2g", 0, 0.5, 0.8711]], "relaxed_in": "r²SCAN", "starting_structure": "a calculated one from the Alexandria database"}, "ground_state": {"method": "r²SCAN", "program": "dft", "energy_above_hull_meV_per_atom": 63, "magnetic_order": "none"}, "notes_on_the_results": {"notes": ["The plasma frequency is 4.34 eV in the ab plane and 3.80 along c, with a root mean square of 4.17. On their own k-mesh, these sums have 0.41 states per eV and atom at the Fermi level.", "The resistivity times λ is 15.0 × 10⁻¹⁶ Ω m² in the ab plane and 21.0 along c, with a harmonic mean of 16.6."]}, "run_times": {"this_property": ["r²SCAN single point with band energies (10 atoms, 256 k-points, bands at 50 k-points): 35 s on 4 vCPUs (Intel Xeon).", "r²SCAN single point with band energies, 6 runs (10 atoms, 256 k-points): from 10 s (bands at 115 k-points) to 81 s (bands at 320 k-points) on 16 vCPUs, summing to 3.5 min.", "BoltzTraP2, band interpolation and Boltzmann transport, 4 runs (10 atoms, 8 bands): from 6 s (50 irreducible k-points) to 10 s (693 irreducible k-points) on 4 vCPUs (AMD EPYC), summing to 31 s.", "Together these used 60 vCPU-minutes."]}}